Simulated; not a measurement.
{"formula": "HfMnCu4", "space_group": "F-43m", "property": "magnetocrystalline anisotropy and orbital moments", "method": {"name": "r²SCAN with spin–orbit coupling, by second variation with a local stand-in for r²SCAN's exchange–correlation kernel in the spins' response", "program": "dft", "known_error": "We haven't tested its orbital moments against measurements."}, "notes": ["Orbital moments are means over a site's atoms, within atomic spheres, in second variation, and positive where parallel to the atom's spin.", "The finest k-mesh has 512 points, with 57 empty bands and a smearing of 0.1 eV.", "The remaining notes are on the crystal's structure and ground state.", "r²SCAN can give a metal moments that are too large, or that the real one lacks, and can choose the wrong order."], "caution": "The crystal's structure or ground state is in some doubt; see the notes after the results.", "structure": {"cell": {"a": 6.893}, "sites": [["Hf", "4a", 0, 0, 0], ["Mn", "4c", 0.25, 0.25, 0.25], ["Cu", "16e", 0.6245, 0.6245, 0.6245]], "relaxed_in": "r²SCAN", "starting_structure": "a calculated one from the Alexandria database"}, "values": {"anisotropy_constant_MJ_per_m3": null, "spin_magnetisation_T": 0.58, "orbital_moments_μB": {"spins along a": {"Hf": -0.02, "Mn": -0.018, "Cu": 0.006}}}, "ground_state": {"method": "r²SCAN", "program": "dft", "energy_above_hull_meV_per_atom": 29, "magnetic_order": "ferromagnetic", "kind_of_order_is_decided_in_this_method": false}, "notes_on_the_results": {"notes": ["Spin–orbit coupling is added to the collinear state by second variation. In r²SCAN the spin moments within atomic spheres are Hf −0.10, Mn 4.08, Cu 0.04 μB.", "The crystal and its order are cubic, so to second order in the coupling no direction is favoured. The fourth-order constant that is left isn't calculated. In a metal it is usually some hundredths of a MJ/m³, but can be much more where an atom has a large orbital moment.", "The remaining notes are on the crystal's structure and ground state.", "The magnetic order is undecided, since the lowest states are too close to rank with confidence."]}, "run_times": {"this_property": ["r²SCAN single point with force-theorem magnetic anisotropy (6 atoms, 8×8×8 k-mesh, spin-polarised): 47 s on 4 vCPUs (Intel Xeon)."]}}